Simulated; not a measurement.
{"formula": "BeAl2B28", "space_group": "P1", "property": "refractive index and optical absorption", "method": {"name": "r²SCAN by independent particles, moved to HSE06's gap, without excitons, local fields, phonons or spin–orbit coupling", "program": "dft", "known_error": "In our tests on 54 crystals with direct gaps over 1.2 eV, it missed the refractive index measured below the gap by 3% on average, while Abbe numbers were about a quarter too high, and absorption near the edge was often only half the measured."}, "notes": ["The onsets share the error of HSE06's gap. In our tests on 150 semiconductors to which it gave 1 to 4 eV, HSE06 missed the measured gap by 0.3 eV on average, and was up to about 1 eV too narrow in ionic ones.", "Coordinates of k are in the reciprocal axes of the conventional cell."], "caution": "Some of these results are doubtful; see the notes after them.", "values": {"refractive_index_at_long_wavelengths": 2.93, "electronic_permittivity": 8.58, "refractive_index_at_589_nm": 3.19, "refractive_index_at_589_nm_by_polarisation": {"at 47° from b": 3.15, "at 33° from c": 3.16, "at 35° from a": 3.25}, "birefringence_at_long_wavelengths": 0.074, "birefringence_at_589_nm": 0.101, "abbe_number": null, "onset_of_direct_absorption_at_1_per_μm_eV": 2.01, "onset_above_band_gap_eV": 0.7, "onset_of_direct_absorption_at_10_per_μm_eV": 3.24, "direct_absorption_at_589_nm_per_μm": 1.7, "efficiency_of_an_ideal_solar_cell_0.5_μm_thick_by_direct_absorption_percent": 14.8}, "structure": {"cell": {"a": 7.164, "b": 7.195, "c": 10.921, "alpha": 102.68, "beta": 101.09, "gamma": 111.28}, "sites": [["Be", "1a", 0.0071, 0.0079, 0.0005], ["Be", "1a", 0.4639, 0.9127, 0.4503], ["Al", "1a", 0.0488, 0.5697, 0.5211], ["Al", "1a", 0.6633, 0.6495, 0.9851], ["Al", "1a", 0.7123, 0.4343, 0.723], ["Al", "1a", 0.7302, -0.0328, 0.2352], ["B", "1a", 0.0772, 0.7986, 0.8895], ["B", "1a", 0.0733, 0.2901, 0.3885], ["B", "1a", 0.0862, 0.5579, 0.807], ["B", "1a", 0.0861, 0.2943, 0.559], ["B", "1a", 0.0907, 0.7995, 0.0579], ["B", "1a", 0.0862, 0.0515, 0.308], ["B", "1a", 0.1083, 0.4104, 0.9253], ["B", "1a", 0.109, 0.5637, 0.0831], ["B", "1a", 0.1085, 0.9096, 0.4276], ["B", "1a", 0.1113, 0.0641, 0.585], ["B", "1a", 0.3123, 0.8042, 0.8611], ["B", "1a", 0.3126, 0.4544, 0.519], ["B", "1a", 0.315, 0.961, 0.0208], ["B", "1a", 0.3122, 0.3005, 0.3596], ["B", "1a", 0.329, 0.5636, 0.8847], ["B", "1a", 0.3359, 0.8105, 0.1379], ["B", "1a", 0.3371, 0.3134, 0.6373], ["B", "1a", 0.3347, 0.0698, 0.3852], ["B", "1a", 0.3463, 0.57, 0.0547], ["B", "1a", 0.3505, 0.0763, 0.5555], ["B", "1a", 0.4637, 0.8124, 0.0136], ["B", "1a", 0.4734, 0.3161, 0.5128], ["B", "1a", 0.4827, 0.2207, 0.1129], ["B", "1a", 0.4804, 0.8811, 0.7697], ["B", "1a", 0.4796, 0.4793, 0.7956], ["B", "1a", 0.4784, 0.3774, 0.2678], ["B", "1a", 0.4834, 0.7243, 0.6147], ["B", "1a", 0.4826, 0.9793, 0.2968], ["B", "1a", 0.514, 0.4851, 0.1384], ["B", "1a", 0.5208, 0.9916, 0.6409], ["B", "1a", 0.6208, 0.2184, 0.2667], ["B", "1a", 0.6247, 0.7207, 0.766], ["B", "1a", 0.6765, 0.1457, 0.8065], ["B", "1a", 0.6715, 0.6407, 0.3061], ["B", "1a", 0.6761, 0.3876, 0.0581], ["B", "1a", 0.6816, 0.378, 0.8969], ["B", "1a", 0.6833, 0.8785, 0.3968], ["B", "1a", 0.6865, 0.896, 0.5613], ["B", "1a", 0.743, 0.9856, 0.0466], ["B", "1a", 0.7413, 0.9749, 0.8832], ["B", "1a", 0.7426, 0.4887, 0.5473], ["B", "1a", 0.7448, 0.2233, 0.1374], ["B", "1a", 0.7351, 0.4695, 0.3833], ["B", "1a", 0.749, 0.7257, 0.6383], ["B", "1a", 0.7981, 0.6436, 0.1804], ["B", "1a", 0.8028, 0.1522, 0.6782], ["B", "1a", 0.9065, 0.8835, 0.8044], ["B", "1a", 0.9037, 0.3759, 0.3034], ["B", "1a", 0.9407, 0.3899, 0.6459], ["B", "1a", 0.939, 0.8869, 0.1451], ["B", "1a", 0.9394, 0.1507, 0.8325], ["B", "1a", 0.9354, 0.6414, 0.3308], ["B", "1a", 0.9431, 0.9914, 0.6765], ["B", "1a", 0.9402, 0.4843, 0.1735], ["B", "1a", 0.954, 0.5566, 0.9298], ["B", "1a", 0.9509, 0.0525, 0.433]], "relaxed_in": "r²SCAN", "starting_structure": "a guess, made by putting other elements into another crystal's structure, and relaxing or resizing it with learned potentials"}, "ground_state": {"method": "r²SCAN", "program": "dft", "energy_above_hull_meV_per_atom": 0, "magnetic_order": "none"}, "notes_on_the_results": {"notes": ["Every transition is moved up by 0.43 eV, which makes the least direct gap 1.73 eV, as in HSE06. The band gap in HSE06 is 1.31 eV, and without phonons nothing is absorbed between the two. The calculated cell is nearly 2 copies of a smaller one, whose bands it folds together, so the least direct gap here may be an indirect gap of that smaller cell.", "The transition across r²SCAN's least direct gap, at a point near k = (0.4, −0.01, 0.23) in this cell's folded zone, is weak: its Kane energy 2|p|²/m is 0.02 eV, as a mean over polarisations. The first transition at that point whose mean Kane energy is 1 eV or more lies 2.82 eV higher.", "Some polarisation reaches 1 per μm at 1.87 eV, and at 2.09 eV all of them do, a spread of 0.22 eV. The first polarisation lies at 51° from a and the last at 28° from b, 81° apart.", "Up to 9 eV, the mean ε₂, smoothed by 0.1 eV, has a peak of 14 at 6.9 eV.", "Light of 589 nm lies above the direct gap, so the index there is the real part of a complex one, which we haven't tested and which can change fast with the wavelength. The mean index rises by 0.1247 from 656 to 486 nm, for an Abbe number of 17.5, which doesn't count, since the crystal absorbs at or near those wavelengths.", "Sunlight (AM1.5G) offers 35.7 mA/cm² above the band gap of 1.31 eV, of which a film 500 nm thick on a mirror, with no reflection at its front, absorbs 16.3 by direct transitions. With only the radiative loss of a perfect absorber with that gap, a film's efficiency would be 14.8%.", "The remaining notes are on the crystal's structure and ground state.", "The crystal's relaxation moved far from the starting structure.", "At its size, the gap in r²SCAN is typically 20 to 40% too narrow, by our tests, and can be under half the real one."]}, "run_times": {"this_property": ["HSE06 single point with band energies (62 atoms, 36 k-points, bands at 9 k-points): 2.0 min on 32 vCPUs (Intel Xeon).", "r²SCAN single point with independent-particle optics (62 atoms, 75 k-points, 224 bands, k·p interpolation between the k-points): 2.5 min on 16 vCPUs (Intel Xeon).", "r²SCAN single point with independent-particle optics (62 atoms, 75 k-points, 1 k-point for the optics, 72 empty bands): 81 s on 16 vCPUs (Intel Xeon).", "Together these used 2.1 vCPU-hours."]}}